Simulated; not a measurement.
{"material": "amorphous SiO₂/largely crystalline HfO₂ with an oxide layer of Th, at 3.6×10¹⁴ cations/cm²", "family": "thinner and thicker dipole layers between amorphous silica and largely crystalline hafnia", "design": {"dopant": "Th", "codopant": null, "share": 50, "cations": 4}, "added_cations_1e14_per_cm2": {"Th": 3.63}, "method": "Learned potentials made this structure. NEP89 quenched the two films, and PET-MAD relaxed them, and then, with every mass set to 25 u, melted the middle of the stack at 5000 K, held it at 3200 K for 4.5 ps, cooled it to 1400 K in 9 ps and then to 100 K, and relaxed it. r²SCAN at 500 eV (PAW, Γ point, dipole correction) then relaxed it for up to 12 steps, towards 0.12 eV/Å. Atoms tagged 0 stayed where the potentials put them, and those tagged 2 moved as one body. The undoped stacks' and crystalline oxides' values were calculated beforehand in the DFT code, with the same PAW files. A threshold shift is the vacuum step of a blank, which is the same stack with a layer of HfO₂, less this stack's. The blank's layer has as many cations as this one. What HSE06 adds to the blank is taken from a blank with eight. No cell was tested for whether bonds still join the silica to the hafnia.", "check_against_measurements": "At this dose the method failed its check. With La, Al and Y, mean shifts from the blank were 0.165 V off, where predicting no shift gives 0.166, though the three came out in the measured order. From the stack with no layer, which wasn't the check's zero, they were 0.05 V off. The measured values were interpolated or scaled from other doses, and the other elements and quantities are unchecked at this one. No measured shift was compared for Th.", "limits": "There is no silicon channel, gate metal or fixed charge, and the layer was put at the interface by hand. The potentials have no explicit long-range electrostatics. PET-MAD's energies favour large dipoles more than r²SCAN's do, so it probably exaggerates differences between layers. The slab's free faces can set its gap. The melt's height is fixed by an assumed volume for each oxide, which the added thickness mostly repeats.", "note": "This is one small glass. Its step scatters from glass to glass by 0.6 to 1.2 V, depending on the layer, so only the mean of many is a prediction. A state's shares are as the DFT code divides it among the atoms, and another division would give other shares.", "zero_of_the_shifts": "The blank only adds HfO₂ to HfO₂, which should shift nothing, yet its vacuum step lies 0.21 ± 0.05 V from that of the stack with no layer, for an unknown cause. So the zero of these shifts is unsure by about that much, and those from the blank were mostly more negative than the measured ones.", "threshold_shift_of_all_cells_V": {"mean": -0.391, "standard_error": 0.071, "cells": 128, "mean_from_the_stack_with_no_layer": -0.178}, "r2SCAN": {"vacuum_step_hafnia_less_silica_eV": -0.903, "slab_gap_eV": 4.048, "highest_filled_state_shares": {"O": 0.94, "Si": 0.0, "Hf": 0.05, "Th": 0.0}, "lowest_empty_state_shares": {"O": 0.42, "Si": 0.0, "Hf": 0.2, "Th": 0.37}, "threshold_shift_V": -0.976, "largest_force_left_eV_per_angstrom": 0.115, "dopants": {"Th": {"effective_coordination_number": 5.14, "oxygen_bond_angstrom": 2.333, "share_of_its_oxygens_on_Si": 0.38, "share_of_its_oxygens_on_Hf": 0.88}}, "Si_O_Si_bridges": 40, "oxygens_on_one_Si": 16, "O_O_bonds": 0}, "structure_from_the_learned_potentials": {"cell_angstrom": [10.5, 10.5, 28.0], "elements": "O Si Si O O Si Si O O Si O O O O O O Si Si O O O O O Si O O O O O Si O O Si Si Si O O O O O Si O Si O O Si O Si O O O O O O Si Si Si O Si O Si O O O O O Si Si Si O O O O O Hf O O O O O Hf O Hf O Hf O O O O Hf O O O O O Hf O Hf Hf O Hf O O Hf Hf O O O O Hf O O Hf O O Hf Hf O Hf Hf O Hf Hf O O O Hf O O O O Hf O Hf O O Hf Hf O O O O O O O Th O O Th O O Th O O Th O", "tags": "100010010110110111110011000011111010011100101100100110011100101100100111222212212121221211222221122221211212112212211212111111212112211222111111111111111111", "positions_angstrom": [[1.669, 3.283, 10.786], [0.858, 0.258, 6.429], [0.683, 7.931, 6.081], [0.767, 7.976, 7.712], [6.111, 3.58, 16.506], [5.648, 7.048, 6.336], [1.409, 3.101, 6.494], [3.452, 8.143, 12.121], [6.904, 7.275, 5.284], [3.54, 0.474, 10.84], [1.92, 9.397, 14.049], [8.52, 2.298, 7.957], [4.281, 9.663, 10.186], [6.488, 0.452, 13.319], [2.857, 6.079, 7.801], [2.217, 10.385, 11.626], [1.134, 7.092, 10.764], [5.04, 1.237, 13.423], [10.251, 6.449, 10.378], [1.678, 8.419, 9.959], [10.346, 3.455, 6.236], [1.143, 9.414, 5.547], [4.482, 1.26, 11.895], [2.12, 9.009, 12.51], [4.306, 6.373, 5.68], [8.108, 4.556, 6.735], [7.948, 8.412, 7.368], [8.141, 2.042, 5.484], [8.352, 9.837, 11.64], [8.079, 2.868, 9.399], [8.253, 5.845, 11.86], [2.225, 5.966, 10.492], [4.52, 8.183, 10.867], [8.178, 8.204, 5.748], [8.415, 10.224, 10.06], [1.36, 10.481, 7.952], [1.685, 6.778, 5.554], [3.209, 1.521, 9.656], [7.047, 9.608, 9.36], [0.943, 7.809, 12.247], [8.206, 0.493, 6.037], [6.148, 6.028, 7.484], [5.135, 3.754, 15.164], [6.993, 0.261, 7.132], [0.062, 4.52, 12.563], [1.47, 6.855, 15.789], [1.627, 2.932, 8.081], [8.802, 3.104, 6.56], [9.869, 9.724, 9.432], [5.395, 8.51, 7.065], [6.852, 3.969, 8.986], [5.435, 2.707, 13.959], [4.41, 6.951, 9.79], [9.749, 0.4, 6.552], [2.838, 5.842, 6.207], [2.524, 2.986, 9.465], [8.91, 5.527, 10.444], [5.972, 8.107, 11.524], [6.639, 9.308, 7.801], [1.596, 1.596, 5.861], [1.06, 3.25, 12.298], [2.412, 4.269, 5.922], [4.053, 0.462, 14.381], [8.101, 1.427, 10.238], [9.667, 7.594, 5.558], [8.064, 9.692, 5.042], [3.35, 5.792, 9.327], [0.899, 9.18, 8.803], [7.376, 5.182, 8.053], [8.236, 6.082, 9.062], [9.079, 3.88, 10.209], [3.647, 4.189, 9.344], [4.65, 6.586, 21.146], [4.32, 8.335, 22.957], [3.171, 10.086, 22.531], [7.128, 4.836, 22.911], [8.143, 5.427, 15.21], [9.573, 8.339, 22.954], [7.171, 10.089, 20.951], [3.474, 5.226, 18.499], [0.507, 1.336, 21.425], [5.059, 9.79, 16.844], [5.764, 4.835, 21.432], [10.328, 3.918, 16.608], [3.174, 3.086, 22.529], [1.876, 4.841, 22.907], [3.297, 0.857, 18.787], [7.177, 6.58, 20.949], [2.013, 2.964, 17.603], [1.661, 10.157, 18.566], [4.647, 3.086, 21.138], [4.646, 10.089, 21.146], [9.898, 6.59, 21.141], [1.875, 1.336, 22.897], [9.572, 4.841, 22.958], [0.273, 3.234, 18.481], [8.185, 8.792, 18.419], [8.427, 6.586, 22.534], [5.762, 1.338, 21.436], [9.57, 1.332, 22.953], [8.426, 3.087, 22.539], [2.942, 7.424, 15.637], [1.922, 3.09, 20.945], [9.801, 7.827, 17.692], [2.299, 6.671, 18.958], [7.177, 3.087, 20.953], [7.93, 7.678, 13.989], [9.898, 3.09, 21.149], [0.326, 1.221, 19.283], [6.408, 6.689, 15.095], [9.892, 10.086, 21.136], [7.131, 8.336, 22.903], [6.929, 8.994, 12.942], [1.922, 10.083, 20.944], [1.926, 6.586, 20.944], [6.842, 6.612, 18.756], [4.77, 9.936, 18.726], [4.316, 1.341, 22.957], [3.816, 9.277, 15.416], [3.174, 6.585, 22.532], [9.319, 10.248, 14.248], [1.622, 3.405, 15.497], [0.475, 10.216, 15.378], [0.108, 7.844, 15.57], [5.948, 4.871, 19.26], [10.2, 9.982, 17.317], [0.513, 4.84, 21.43], [2.191, 9.942, 16.626], [1.879, 8.338, 22.901], [8.657, 6.202, 17.988], [1.113, 6.603, 17.367], [8.425, 10.085, 22.533], [7.128, 1.34, 22.912], [8.278, 3.756, 16.426], [3.08, 8.574, 18.833], [4.318, 4.832, 22.952], [0.511, 8.34, 21.426], [5.76, 8.337, 21.433], [8.718, 2.52, 18.093], [6.038, 1.049, 19.162], [5.772, 8.285, 19.389], [6.072, 6.849, 16.958], [0.687, 4.941, 19.365], [5.467, 8.389, 14.365], [2.103, 3.248, 13.527], [4.28, 3.263, 18.286], [1.176, 5.509, 14.944], [0.53, 8.326, 19.249], [8.403, 0.408, 18.908], [0.746, 1.634, 15.313], [5.275, 5.216, 14.52], [8.719, 1.475, 13.112], [0.132, 1.918, 12.331], [8.341, 2.558, 14.971], [9.646, 6.18, 13.628], [3.698, 3.498, 15.891]]}, "structure_after_r2SCAN": {"cell_angstrom": [10.5, 10.5, 28.0], "elements": "O Si Si O O Si Si O O Si O O O O O O Si Si O O O O O Si O O O O O Si O O Si Si Si O O O O O Si O Si O O Si O Si O O O O O O Si Si Si O Si O Si O O O O O Si Si Si O O O O O Hf O O O O O Hf O Hf O Hf O O O O Hf O O O O O Hf O Hf Hf O Hf O O Hf Hf O O O O Hf O O Hf O O Hf Hf O Hf Hf O Hf Hf O O O Hf O O O O Hf O Hf O O Hf Hf O O O O O O O Th O O Th O O Th O O Th O", "tags": "100010010110110111110011000011111010011100101100100110011100101100100111222212212121221211222221122221211212112212211212111111212112211222111111111111111111", "positions_angstrom": [[1.667, 3.214, 10.764], [0.858, 0.258, 6.429], [0.683, 7.931, 6.081], [0.767, 7.976, 7.712], [6.379, 3.357, 16.427], [5.648, 7.048, 6.336], [1.409, 3.101, 6.494], [3.623, 8.023, 12.049], [6.904, 7.275, 5.284], [3.704, 0.367, 10.771], [2.131, 9.238, 14.001], [8.52, 2.298, 7.957], [4.39, 9.543, 10.071], [6.705, 0.243, 13.305], [2.857, 6.079, 7.801], [2.423, 10.276, 11.604], [1.23, 7.049, 10.703], [5.274, 1.044, 13.332], [10.371, 6.328, 10.354], [1.716, 8.398, 9.918], [10.346, 3.455, 6.236], [1.143, 9.414, 5.547], [4.744, 1.086, 11.789], [2.306, 8.892, 12.458], [4.306, 6.373, 5.68], [8.108, 4.556, 6.735], [7.948, 8.412, 7.368], [8.141, 2.042, 5.484], [8.484, 9.775, 11.596], [8.082, 2.857, 9.396], [8.391, 5.793, 11.838], [2.331, 5.932, 10.472], [4.684, 8.084, 10.795], [8.178, 8.204, 5.748], [8.451, 10.218, 10.043], [1.36, 10.481, 7.952], [1.685, 6.778, 5.554], [3.276, 1.467, 9.656], [7.077, 9.611, 9.352], [1.097, 7.718, 12.205], [8.206, 0.493, 6.037], [6.148, 6.028, 7.484], [5.42, 3.551, 15.075], [6.993, 0.261, 7.132], [-0.067, 3.96, 12.744], [1.77, 6.64, 15.659], [1.627, 2.932, 8.081], [8.802, 3.104, 6.56], [9.893, 9.716, 9.398], [5.395, 8.51, 7.065], [6.852, 3.969, 8.986], [5.711, 2.511, 13.856], [4.543, 6.836, 9.739], [9.749, 0.4, 6.552], [2.838, 5.842, 6.207], [2.551, 2.921, 9.454], [8.973, 5.498, 10.39], [6.14, 8.034, 11.447], [6.639, 9.308, 7.801], [1.596, 1.596, 5.861], [1.131, 2.91, 12.281], [2.412, 4.269, 5.922], [4.257, 0.292, 14.279], [8.118, 1.416, 10.234], [9.667, 7.594, 5.558], [8.064, 9.692, 5.042], [3.424, 5.727, 9.293], [0.899, 9.18, 8.803], [7.376, 5.182, 8.053], [8.268, 6.082, 9.044], [9.121, 3.862, 10.148], [3.682, 4.118, 9.303], [5.09, 6.372, 21.046], [4.76, 8.121, 22.857], [3.611, 9.872, 22.431], [7.569, 4.622, 22.811], [8.383, 5.221, 15.137], [10.013, 8.124, 22.854], [7.612, 9.875, 20.851], [3.863, 5.039, 18.392], [0.948, 1.122, 21.324], [5.359, 9.595, 16.722], [6.204, 4.621, 21.332], [10.652, 3.743, 16.551], [3.614, 2.871, 22.428], [2.317, 4.627, 22.807], [3.674, 0.629, 18.686], [7.617, 6.366, 20.849], [2.348, 2.758, 17.518], [2.039, 9.94, 18.486], [5.088, 2.872, 21.038], [5.086, 9.874, 21.046], [10.339, 6.375, 21.041], [2.315, 1.122, 22.797], [10.012, 4.627, 22.857], [0.621, 3.033, 18.406], [8.578, 8.418, 18.456], [8.868, 6.372, 22.434], [6.202, 1.124, 21.336], [10.01, 1.118, 22.852], [8.866, 2.873, 22.439], [3.229, 7.236, 15.478], [2.362, 2.876, 20.845], [10.164, 7.551, 17.61], [2.67, 6.463, 18.843], [7.618, 2.872, 20.853], [8.202, 7.506, 13.966], [10.338, 2.876, 21.049], [0.721, 1.004, 19.176], [6.67, 6.505, 15.03], [10.332, 9.872, 21.036], [7.571, 8.121, 22.803], [7.169, 8.804, 12.9], [2.362, 9.869, 20.844], [2.366, 6.371, 20.844], [7.242, 6.416, 18.666], [5.141, 9.704, 18.62], [4.757, 1.126, 22.857], [4.081, 9.101, 15.321], [3.614, 6.371, 22.432], [9.523, 10.12, 14.24], [1.894, 3.2, 15.411], [0.698, 10.027, 15.314], [0.387, 7.606, 15.487], [6.363, 4.663, 19.165], [10.451, 9.722, 17.247], [0.953, 4.626, 21.33], [2.464, 9.734, 16.546], [2.319, 8.124, 22.801], [9.01, 5.881, 17.81], [1.482, 6.364, 17.244], [8.866, 9.871, 22.433], [7.568, 1.126, 22.812], [8.58, 3.623, 16.474], [3.469, 8.361, 18.716], [4.759, 4.618, 22.852], [0.952, 8.125, 21.326], [6.2, 8.123, 21.332], [9.077, 2.321, 18.062], [6.461, 0.784, 19.045], [6.155, 8.079, 19.293], [6.404, 6.65, 16.898], [1.09, 4.74, 19.265], [5.713, 8.192, 14.288], [2.266, 2.997, 13.421], [4.604, 3.053, 18.2], [1.454, 5.308, 14.794], [0.935, 8.082, 19.144], [8.778, 0.15, 18.798], [1.018, 1.43, 15.298], [5.567, 5.014, 14.442], [8.911, 1.379, 13.139], [0.355, 1.492, 12.224], [8.632, 2.403, 15.034], [9.85, 5.934, 13.593], [3.971, 3.294, 15.767]]}, "run_times": ["melt and quench of 2 cells with the learned potential PET-MAD, 64 runs (156 atoms): 2,173 to 4,870 s each on 4 vCPUs (AMD EPYC, Intel Xeon).", "r²SCAN relaxation, 128 runs (156 atoms): 116 to 802 s each on 16 vCPUs (AMD EPYC, Intel Xeon).", "HSE06 single point, 4 runs (156 atoms): 356 to 681 s each on 16 vCPUs (AMD EPYC, Intel Xeon)."]}